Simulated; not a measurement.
{"formula": "Y4CoNi3", "space_group": "Pmm2", "property": "electric field gradients and quadrupole couplings", "method": {"name": "r²SCAN", "program": "our DFT code", "known_error": "In our tests on 74 crystals, none a known magnet or with a U, 83 quadrupole couplings lay typically 10% from the measured ones, but small ones can be far off, and in four salts with nearly degenerate d orbitals Fe's Mössbauer splittings were mostly 1.6 to 3 times too large."}, "notes": ["The gradients are for atoms at rest. Vzz is the tensor's principal value of largest size. A coupling is the size of eQVzz/h, for the isotope's tabulated quadrupole moment Q (Stone, IAEA, INDC(NDS)-0833, 2021). A site's number counts its element's sites in the structure's order.", "The gradients are those of the magnetic state, whose order, uneven filling of the orbitals or slight distortion can give a site a gradient or an asymmetry that the structure's symmetry forbids. Where it makes a site's atoms differ, the largest is given. An NQR line leaves out the hyperfine field of that order, which would split it.", "The remaining notes are on the crystal's structure and ground state.", "r²SCAN puts the magnetic metals Cr, Fe and Co too low in energy beside many of their compounds, so one that has been made can seem unstable, most of all where that element is among its competing phases.", "r²SCAN can give a metal moments that are too large, or that the real one lacks, and can choose the wrong order."], "caution": "Some of these results are doubtful; see the notes after them.", "structure": {"cell": {"a": 3.838, "b": 3.944, "c": 10.788}, "sites": [["Y", "1a", 0, 0, 0], ["Y", "1b", 0, 0.5, 0.2755], ["Y", "1c", 0.5, 0, 0.4954], ["Y", "1d", 0.5, 0.5, 0.7811], ["Co", "1a", 0, 0, 0.6979], ["Ni", "1b", 0, 0.5, 0.5695], ["Ni", "1c", 0.5, 0, 0.2056], ["Ni", "1d", 0.5, 0.5, 0.0724]], "relaxed_in": "r²SCAN", "starting_structure": "a calculated one from the Alexandria database"}, "values": {"sites": {"Y1": {"Vzz_1e21_V_per_m2": -1.73, "asymmetry": 0.16}, "Y2": {"Vzz_1e21_V_per_m2": -2.1, "asymmetry": 0.29}, "Y3": {"Vzz_1e21_V_per_m2": -2.69, "asymmetry": 0.58}, "Y4": {"Vzz_1e21_V_per_m2": -1.74, "asymmetry": 1.0}, "Co": {"Vzz_1e21_V_per_m2": -2.57, "asymmetry": 0.5, "Vzz_axis": "along c", "isotope": "59Co", "quadrupole_coupling_size_MHz": 26.1, "highest_NQR_line_MHz": 5.44}, "Ni1": {"Vzz_1e21_V_per_m2": 2.04, "asymmetry": 0.71, "isotope": "61Ni", "quadrupole_coupling_size_MHz": 8.01, "highest_NQR_line_MHz": 4.32}, "Ni2": {"Vzz_1e21_V_per_m2": 3.11, "asymmetry": 0.04, "isotope": "61Ni", "quadrupole_coupling_size_MHz": 12.2, "highest_NQR_line_MHz": 6.09}, "Ni3": {"Vzz_1e21_V_per_m2": 3.12, "asymmetry": 0.06, "isotope": "61Ni", "quadrupole_coupling_size_MHz": 12.2, "highest_NQR_line_MHz": 6.12}}}, "ground_state": {"method": "r²SCAN", "program": "our DFT code", "energy_above_hull_meV_per_atom": 28, "magnetic_order": "antiferromagnetic"}, "notes_on_the_results": {"notes": ["By Löwdin's projections, Co's d orbitals hold 7.83 electrons, and dxy + dx²−y² − (dxz + dyz)/2 − dz² is −0.03, with z along the axis of Vzz. These counts move charge from anions to cations, so they compare only between sites with like neighbours, and to about 0.03 electron. A positive imbalance makes Vzz more positive, but uneven p orbitals, which aren't counted, often outweigh it.", "The gradient at Ni1, Ni2 and Ni3 is less sure than the known error says. In our repeats of gradients over 0.3 × 10²¹ V/m² that passed our other checks, our DFT code's and VASP's sizes differed by over a quarter at 17 of 48 sites of Ni and 12 of 44 of Ir, against 4% of all others.", "At Y1, Y2, Y3, Y4, Ni1, Ni2 and Ni3, a coarser mesh of k-points may change the gradient by up to a quarter, or by 0.04 × 10²¹ V/m² where it is small.", "Where the asymmetry is near 1, Vzz's sign and axis say little."]}, "run_times": {"this_property": ["Our DFT code, r²SCAN single point with electric field gradients, 2 runs (16 atoms, spin-polarised): 1.9 min (308 k-points) and 2.8 min (576 k-points) on 16 vCPUs (AMD EPYC).", "Our DFT code, r²SCAN single point (16 atoms, 308 k-points, spin-polarised): 2.1 min on 16 vCPUs (AMD EPYC).", "Together these used 1.8 vCPU-hours."]}}